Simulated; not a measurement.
{"formula": "CaAgSb", "space_group": "P6_3mc", "property": "surface energy and band edges", "of": {"face": "(1 0 -1 2)", "terminations": ["half a plane of Ag, with Sb at 0.51 Å and 2 Ca at 0.78 Å beneath it as cut", "half a plane of Ag, with Sb at 1.35 Å beneath it as cut"]}, "method": {"name": "r²SCAN+rVV10 on a slab", "program": "dft"}, "notes": ["The cut leaves half of one plane on each side, and a face that ends in a whole plane can have very different values.", "The slab's two sides differ, so its energy and stress are their means, and any pair of numbers is in the order of the terminations.", "The slab is bare and stoichiometric. A learned potential (PET-OMat) chose its cut and starting positions, from which r²SCAN+rVV10 relaxed it, with its middle held.", "The values leave out spin–orbit coupling.", "The remaining notes are on the crystal's structure and ground state.", "With spin–orbit coupling a gap in r²SCAN+rVV10 is usually too narrow, so it needn't be nearer the real one than the gap without."], "caution": "Some of these results are doubtful; see the notes after them.", "structure": {"cell": {"a": 4.718, "c": 7.642}, "sites": [["Ca", "2a", 0, 0, 0], ["Ag", "2b", "1/3", "2/3", 0.1928], ["Sb", "2b", "1/3", "2/3", 0.7847]], "relaxed_in": "r²SCAN+rVV10", "starting_structure": "a calculated one from the Open Quantum Materials Database", "slab": {"atoms": 84, "thickness_A": 19.5, "surface_cell": {"a": 9.44, "b": 11.19, "gamma": 90.0}}}, "values": {"mean_surface_energy_J_per_m2": null, "ionisation_energy_eV": null, "electron_affinity_eV": null}, "ground_state": {"method": "r²SCAN+rVV10", "program": "dft", "energy_above_hull_meV_per_atom": 6, "magnetic_order": "none"}, "notes_on_the_results": {"notes": ["More than 3.5 Å below the face, neighbouring atoms move 0.5 Å against each other as the slab relaxes, so it may no longer be a piece of this crystal. So its figures are unreliable, and none is given as a value.", "The cut breaks 11.4 Ca–Sb (3.18 to 3.49 Å) and 7.6 Ag–Sb (2.81 to 3.12 Å) bonds per nm², besides 13.3 Ca–Ag (3.10 to 3.60 Å) and 3.8 Ca–Ca (3.82 Å) contacts, for the two new faces together.", "The remaining notes are on the crystal's structure and ground state.", "The crystal lies 6 meV per atom above another structure of this formula, one built by analogy with a form of CaAgAs, in space group P-62m.", "In r²SCAN+rVV10, a gap as narrow as this crystal's is often half the real one, or less."], "on_the_method": {"known_error": "None applies, since it gives no value."}}, "run_times": {"this_property": ["The learned potential PET-OMat, first guess at the structure, which DFT may not use (6 atoms): 9 s on 4 vCPUs (AMD EPYC).", "The learned potential PET-OMat, screening and relaxations of candidate slabs, 5 runs (at most 128 atoms): from 44 s (1 face) to 3.4 min (12 faces) on 16 vCPUs, summing to 7.0 min.", "r²SCAN+rVV10 single point, 22 runs: from 15 s (18 atoms, 144 k-points, cell with vacuum) to 9.9 min (84 atoms, 30 k-points, cell with vacuum) on 16 vCPUs, summing to 37 min.", "r²SCAN+rVV10 single point, 15 runs: from 4 s (6 atoms, 180 k-points) to 98 s (6 atoms, 1,512 k-points) on 4 vCPUs (AMD EPYC), summing to 6.7 min.", "r²SCAN+rVV10 relaxation in a fixed cell, 9 runs (cell with vacuum): from 22 s (24 atoms, 15 k-points, 6 steps) to 3.4 min (84 atoms, 16 k-points, 2 steps) on 16 vCPUs, summing to 10 min.", "r²SCAN+rVV10 single point with band energies, 4 runs (cell with vacuum): from 60 s (36 atoms, 24 k-points, bands at 22 k-points) to 6.2 min (84 atoms, 30 k-points, bands at 14 k-points) on 16 vCPUs, summing to 12 min.", "r²SCAN+rVV10 single point with band energies (6 atoms, 144 k-points, bands at 1 k-point): 5 s on 4 vCPUs (AMD EPYC).", "HSE06 single point (6 atoms, 144 k-points): 18 s on 16 vCPUs (AMD EPYC).", "HSE06 single point, 3 runs (cell with vacuum): from 48 s (30 atoms, 6 k-points) to 63 s (24 atoms, 12 k-points) on 16 vCPUs (AMD EPYC), summing to 2.8 min.", "Together these used 19 vCPU-hours.", "These runs were for 9 cuts of its faces together."]}}